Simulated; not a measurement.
{"fragment": "Si2Cl6", "formula": "Si2Cl6", "face": "HfSi(210)", "about": "Part of a network of reactions for the thermal atomic layer deposition of HfSi on itself. The slab was cut from the crystal at rev-vdW-DF2's lattice (a = 6.878, b = 3.778, c = 5.234 Å), and is 6.0 Å thick, with its lowest 42% of atoms held and Si outermost. In rev-vdW-DF2 it had the lowest surface energy of 39 endings of 9 low-index faces that aren't polar, each in its smallest cell, at chemical potentials midway between those of the film's equilibria with its two neighbouring solids. In rev-vdW-DF2's tests of this slab with Cl, CO and an adatom, a finer k-mesh than the energies' moved an energy of adsorption by up to 0.004 eV (0.2%), a wider cell (where the site was the same) by 0.009 eV (0.5%), and more held layers by 0.07 eV (4.1%), where the percentages are of those energies' mean size.", "method": "Plane-wave PAW DFT. rev-vdW-DF2 made the structures and vibrations, from starts that learned potentials proposed, and r²SCAN+rVV10, optB88-vdW and RPBE are single points on those structures. optB88-vdW is close kin to rev-vdW-DF2, so their agreement shows little, and RPBE has no dispersion, so it binds large fragments too weakly. A star marks what is adsorbed. Each fragment is alone in its cell on a clean face, where a film that grows is crowded and rough. Energies are electronic, with no zero-point energy unless they say so. The slab is Hf24Si24, with its lowest 20 atoms held, in a cell of 1.07 nm² by 25 Å, with a dipole correction. Its k-mesh is 2×2 shifted for structures and 3×3 for energies, which are extrapolated from a Gaussian smearing of 0.2 eV. Each energy had a search for lower electronic states. rev-vdW-DF2's also tested for a magnet, and the other methods have spin only where it found one. Free molecules and solids were relaxed in rev-vdW-DF2 too, in cells and meshes of their own, and each method has one cutoff for them and the slab. Atoms count as bonded within 1.22 times the sum of their covalent radii plus 0.1 Å, and hollows of different stacking aren't told apart. Wavenumbers are with the slab held still, so by the reduced mass the stretch of a bond to one of its atoms is too low, by up to about half where that atom is much the lighter.", "search": "The learned potential PET-MAD relaxed 112 starts, which were made by bringing the free molecule down onto the face, and as that could put its centre on the slab, 72 more that were docked. It then tried 96 changes to the lowest. Another learned potential relaxed 144 more starts. DFT relaxed 5 of the proposed structures.", "known_errors": ["Against 9 binding energies of H, O and small molecules on Ru, Rh and Ir, derived from measurements, the mean absolute error was 0.33 eV (29% of the mean size) in rev-vdW-DF2, 0.49 (43%) in r²SCAN+rVV10, 0.33 (29%) in optB88-vdW and 0.29 (25%) in RPBE. In rev-vdW-DF2, all of them were too strong. RPBE's error is mostly that of NH₃ and two alkanes, which it binds too weakly or not at all. In rev-vdW-DF2, 7 differences between them of over 0.2 eV (0.61 on average) were 25% off, and 100% had the right sign. So rev-vdW-DF2 missed our pass mark (0.2 eV and 25%, with differences under 50% off and 85% right in sign). Trends between faces are barely tested. No measured case had a halogen, a precursor or a large ligand, or was on Mo or a compound.", "A random 75 early fragments were searched again, about three times as hard and from another seed. In rev-vdW-DF2 that found a state over 0.1 eV lower (3% of a mean formation energy) in 6 of them, by at most 0.8 eV. The larger ones among them had had about 50 to 65 starts on PET-MAD, where later ones have 112."], "first_starts_that_became_something_else_on_PET-MAD": {"SiCl2SiCl3* + Cl*": 4}, "adsorption_energy_eV": {"reaction": "Si2Cl6(g) → Si2Cl6*", "rev-vdW-DF2": -1.58, "r²SCAN+rVV10": -1.46, "optB88-vdW": -1.66, "RPBE": 0.33, "range": "1.99 eV, 158% of their mean size (0.20 eV without RPBE)", "signs": "differ, but only by RPBE's"}, "formation_energy_eV": {"reaction": "6 HCl(g) + 2 SiH4(g) → Si2Cl6* + 7 H2(g)", "rev-vdW-DF2": -6.32, "r²SCAN+rVV10": -6.37, "optB88-vdW": -6.57, "RPBE": -3.68, "range": "2.89 eV, 50% of their mean size (0.25 eV without RPBE)", "signs": "agree"}, "desorption": {"about": "Whole, by detailed balance with an ideal gas, assuming that every collision sticks with no barrier, on 15 sites a nm². It may react sooner. The adsorbate's atoms vibrate harmonically on a rigid slab, with imaginary modes and those under 50 cm⁻¹ raised to that, which understates the entropy of what is loosely bound.", "°C": [200, 300, 400], "rev-vdW-DF2_zero_point_change_on_adsorbing_eV": -0.02, "free_energy_of_adsorption_at_10_Pa_eV": {"rev-vdW-DF2": [-0.24, 0.03, 0.3], "r²SCAN+rVV10": [-0.12, 0.15, 0.42], "optB88-vdW": [-0.32, -0.05, 0.22]}, "log10_rate_constant_per_s": {"rev-vdW-DF2": [1.2, 3.9, 5.8], "r²SCAN+rVV10": [2.5, 5.0, 6.8], "optB88-vdW": [0.3, 3.2, 5.2], "range": [2.2, 1.8, 1.6]}, "unbound_at_this_structure_or_too_weakly_bound_for_a_rate_in": ["RPBE"]}, "in_rev-vdW-DF2": {"bonded": "Cl to 1 Hf (×4); Si to 1 Si", "bonds_to_the_slab_Å": {"Cl1–Hf(s)": [2.64], "Cl4–Hf(s)": [3.0], "Si5–Si(s)": [2.38], "Cl6–Hf(s)": [2.67], "Cl8–Hf(s)": [2.66]}, "own_bonds_Å": {"Cl1–Si2": 2.23, "Si2–Cl3": 2.07, "Si2–Cl4": 2.15, "Si2–Si5": 2.54, "Si5–Cl6": 2.2, "Si5–Cl7": 2.12, "Si5–Cl8": 2.36}, "bader_charge_e": -1.13, "bader_charges_e": {"Cl1": -0.72, "Si2": 1.67, "Cl3": -0.71, "Cl4": -0.76, "Si5": 1.49, "Cl6": -0.72, "Cl7": -0.69, "Cl8": -0.69}, "work_function_eV": {"clean": 4.4, "with_it": 4.93}, "d_band_centre_of_the_bonded_atoms_when_clean_eV": 1.42, "largest_move_of_a_slab_atom_Å": 0.12, "wavenumbers_cm-1": "31 40 54 60 68 74 103 107 117 131 147 161 168 177 201 205 219 234 247 368 392 425 480 519", "structure_Å": "Cl1 0.00 0.00 2.26; Si2 -0.72 -2.01 2.91; Cl3 -0.94 -1.51 4.91; Cl4 -2.71 -2.06 2.13; Si5 -0.06 -4.37 2.28; Cl6 2.12 -4.11 2.33; Cl7 -0.86 -4.86 4.17; Cl8 0.18 -6.68 1.85; Hf(s) -0.19 0.51 -0.32; Hf(s) -2.32 -2.01 -0.84; Si(s) -0.61 -4.17 -0.03; Hf(s) 2.24 -4.10 -0.34; Hf(s) 0.09 -6.71 -0.81"}, "doubts": ["Some of these results are doubtful; see the notes after them."], "notes_on_the_results": {"doubts": ["It has a pose 0.41 eV lower in rev-vdW-DF2 that counts as broken, though its Cl–Si distance is only 2.83 Å, so its energy depends on where a bond is taken to end.", "In DFT 4 of its 5 starts didn't stay whole, and the lowest of those became SiCl2SiCl3* + Cl*, so this minimum may be a high and short-lived one, whose energy is no guide to how strongly the face binds it."]}, "run_times": ["a search for a fragment's poses with the learned potential PET-MAD (56 atoms): 435 s on 16 vCPUs (Intel Xeon).", "relaxations with a learned potential, and not DFT (56 atoms): 20 s on one shared H100.", "rev-vdW-DF2 relaxation of a slab, 6 runs (48 to 56 atoms): 69 to 332 s each on 16 vCPUs (AMD EPYC, Intel Xeon).", "rev-vdW-DF2 single point on a slab, with a search for lower electronic states, 3 runs (48 to 56 atoms): 46 to 230 s each on 16 vCPUs (AMD EPYC).", "r²SCAN+rVV10 single point on a slab, with a search for lower electronic states, 2 runs (48 to 56 atoms): 94 to 118 s each on 16 vCPUs (AMD EPYC).", "optB88-vdW single point on a slab, with a search for lower electronic states, 2 runs (48 to 56 atoms): 55 to 89 s each on 16 vCPUs (Intel Xeon).", "RPBE single point on a slab, with a search for lower electronic states, 2 runs (48 to 56 atoms): 33 to 51 s each on 16 vCPUs (AMD EPYC, Intel Xeon).", "rev-vdW-DF2 force constants of an adsorbate by finite differences in the DFT code, 2 runs (56 atoms): 273 to 306 s each on 16 vCPUs (AMD EPYC)."]}